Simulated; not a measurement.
{"formula": "C12H9ClMnN8", "space_group": "P-1", "property": "Bader charges", "method": {"name": "r²SCAN+rVV10, with Bader's analysis of the density", "program": "our DFT code", "known_error": "In our tests on over 100 crystals, our DFT code's and VASP's mean charges of an element differed by 0.01 e in the median, and by about 0.3 e at most, in perchlorates, where our DFT code's match a calculation with all the electrons."}, "notes": ["Sites are numbered by element in the order of the structure's list, and are given only where an element's atoms differ by 0.05 e or more.", "A Bader charge is not an oxidation state: in a salt it's usually smaller, and in an alloy it also counts how the atoms share the space.", "Our own script averages the atoms' charges, and gives any maximum of the density on a bond between two like atoms of a non-metal or metalloid to those atoms.", "The remaining notes are on the crystal's structure and ground state.", "r²SCAN makes azides too stable beside N₂. So an azide can seem stable though the real one would release energy by giving off N₂.", "Without a U, the gap in r²SCAN+rVV10 of a compound with moments on an open d shell can be several times too narrow.", "r²SCAN+rVV10 can choose the wrong magnetic order, or give one to a crystal that really has none."], "structure": {"cell": {"a": 7.184, "b": 9.774, "c": 10.199, "alpha": 99.81, "beta": 91.33, "gamma": 104.46}, "sites": [["Mn", "2i", 0.2168, 0.1212, 0.4799], ["C", "2i", 0.0499, 0.3381, 0.1417], ["C", "2i", 0.0351, 0.2408, 0.2296], ["C", "2i", 0.078, 0.8999, 0.8087], ["C", "2i", 0.0495, 0.7062, 0.9827], ["C", "2i", 0.1729, 0.4086, 0.418], ["C", "2i", 0.1813, 0.939, 0.9315], ["C", "2i", 0.1677, 0.8448, 0.0206], ["C", "2i", 0.2711, 0.4499, 0.5501], ["C", "2i", 0.3072, 0.5911, 0.6179], ["C", "2i", 0.405, 0.3795, 0.7262], ["C", "2i", 0.3927, 0.6254, 0.7467], ["C", "2i", 0.4413, 0.5176, 0.8016], ["N", "2i", 0.0475, 0.8962, 0.4136], ["N", "2i", 0.1043, 0.7983, 0.3574], ["N", "2i", 0.1296, 0.2767, 0.3579], ["N", "2i", 0.1582, 0.7031, 0.3032], ["N", "2i", 0.3214, 0.3457, 0.603], ["N", "2i", 0.3815, 0.063, 0.629], ["N", "2i", 0.4133, 0.0807, 0.3317], ["N", "2i", 0.4836, 0.9909, 0.6468], ["H", "2i", 0.1403, 0.4467, 0.1695], ["H", "2i", 0.0883, 0.976, 0.7418], ["H", "2i", 0.0352, 0.6333, 0.0531], ["H", "2i", 0.1358, 0.4938, 0.3747], ["H", "2i", 0.2461, 0.8798, 0.1174], ["H", "2i", 0.269, 0.6718, 0.5694], ["H", "2i", 0.4438, 0.2926, 0.7642], ["H", "2i", 0.49, 0.4599, 0.0986], ["H", "2i", 0.4229, 0.7346, 0.8012], ["Cl", "2i", 0.3304, 0.1117, 0.975]], "relaxed_in": "r²SCAN+rVV10", "starting_structure": "a measured one from the Crystallography Open Database"}, "values": {"mean_charges_e": {"Mn": 1.53, "C": 0.18, "N": -0.53, "H": 0.1, "Cl": -0.25}, "charges_of_unlike_sites_e": {"C1": -0.03, "C2": 0.39, "C3": 0.02, "C4": -0.02, "C5": 0.67, "C6": 0.04, "C7": 0.01, "C8": 0.52, "C9": -0.02, "C10": 0.56, "C11": 0.0, "C12": -0.03, "N1": -0.46, "N2": -0.22, "N3": -1.33, "N4": -0.12, "N5": -1.34, "N6": -0.29, "N7": -0.3, "N8": -0.21, "H1": 0.07, "H2": 0.12, "H3": 0.07, "H4": 0.12, "H5": 0.1, "H6": 0.09, "H7": 0.12, "H8": 0.06, "H9": 0.12}, "mean_basin_volumes_Å3": {"Mn": 10.3, "C": 10.5, "N": 14.1, "H": 6.1, "Cl": 29.8}}, "ground_state": {"method": "r²SCAN+rVV10", "program": "our DFT code", "energy_above_hull_meV_per_atom": 336, "magnetic_order": "antiferromagnetic"}, "notes_on_the_results": {"notes": ["The basins leave out 2% of the cell, where the density is under 0.001 electrons per bohr³.", "The remaining notes are on the crystal's structure and ground state.", "Its volume ends 8% smaller than in the measured structure from which it began. The calculation leaves out thermal and zero-point expansion."]}, "run_times": {"this_property": ["Our DFT code, r²SCAN+rVV10 single point with Bader charges (124 atoms, 36 k-points, spin-polarised): 5.4 min on 16 vCPUs (AMD EPYC)."]}}